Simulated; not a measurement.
{"series": "Metals through monolayer h-BN with a 21.8° tilt boundary of pentagons and heptagons, with B–B bonds", "what_changes": "the metal", "about": "These values are gathered from the members' own records, and the series may have further members that aren't given here. A pair of members is compared in the methods that have both. The methods disagree on it if two put it in opposite orders, each by more than any stated margin, and it's otherwise too close to tell if one is within that margin. Signs are counted likewise. A percentage is null where the mean size is within the margin. Agreement between methods doesn't show that they're right.", "quantities": [{"quantity": "the barrier for one neutral atom to pass through, from where it lands on the upper face (0 where it falls into the opening; a low one can hide a deep trap, as it leaves out the energy to get away), in eV", "methods_and_checks": ["Plane-wave PAW DFT in our DFT code, on a neutral, free-standing sheet. r²SCAN+rVV10 (in TaS₂ and NbS₂, rev-vdW-DF2) relaxed the minima and paths, which the learned potential PET-MAD-S 1.6 proposed, and the other functionals are single points at its structures. The barriers are unchecked, as we found no measured one for a metal's passage through a known opening. Against related measurements, mostly on supported sheets or bulk crystals, r²SCAN+rVV10 missed two of our marks. Taking a top under the free atom's energy plus 0.3 eV as passable, it gave 4 of 5 reported outcomes (3 of them inferred with DFT's help), but not the only one that was blocked, Au at bilayer silica. For K on graphene it gave a binding 46% (0.46 eV) stronger, and a height just over 7% lower, than those on graphite, against marks of 25% and 7%. It met our marks on 6 bond lengths in graphene's holes (1.2% off on average; 4 are EXAFS fits of N-doped carbon powders) and on adatoms' sites and magnetism (5 of 6 right, but not Co's site). The search can miss a lower path or minimum. A second one, with other random starts and twice the effort, moved 5 of 58 random cases' barriers by over 0.1 eV: one down by 0.4 eV (53%), and four up by 8 to 14%. Another learned potential led DFT to a barrier over 0.1 eV lower in 2 of 27 (by 4 to 5%), and to such a deeper minimum in 1 of 28 (by 7% of its binding). Cells about twice as large moved 10 barriers by 0.05 eV on average (1.5% of their mean, but 45% of the smallest), and their binding energies by up to 7%, though the cases that depend most on the k-mesh weren't among them. In 4 cases VASP, on the same structures, differed by up to 0.02 eV in the barrier (at most 8%) and up to 0.13 eV in the binding energy (29% of that one)."], "members": [{"member": "Li", "r²SCAN+rVV10": 2.6, "HSE06+rVV10": 2.59, "rev-vdW-DF2": 2.62, "RPBE": 2.64}, {"member": "Na", "r²SCAN+rVV10": 5.88, "HSE06+rVV10": 6.12, "rev-vdW-DF2": 6.0, "RPBE": 5.8}, {"member": "Mg", "r²SCAN+rVV10": 4.59, "HSE06+rVV10": 4.86, "rev-vdW-DF2": 4.82, "RPBE": 4.74}, {"member": "Al", "r²SCAN+rVV10": 3.09, "HSE06+rVV10": 3.27, "rev-vdW-DF2": 3.25, "RPBE": 3.04}, {"member": "K", "r²SCAN+rVV10": 8.29, "HSE06+rVV10": 8.51, "rev-vdW-DF2": 8.21, "RPBE": 8.12}, {"member": "Ca", "r²SCAN+rVV10": 5.12, "HSE06+rVV10": 5.42, "rev-vdW-DF2": 5.07, "RPBE": 4.97}, {"member": "Sc", "note": "In r²SCAN+rVV10 the cell's moment is 3 μB at the upper landing and 1 at the top, so the barrier assumes that the spin changes freely on the way.", "r²SCAN+rVV10": 2.91, "HSE06+rVV10": 2.98, "rev-vdW-DF2": 2.74, "RPBE": 2.61}, {"member": "Ti", "note": "In r²SCAN+rVV10 the cell's moment is 4 μB at the upper landing and 2 at the top, so the barrier assumes that the spin changes freely on the way.", "r²SCAN+rVV10": 2.33, "HSE06+rVV10": 2.45, "rev-vdW-DF2": 1.93, "RPBE": 1.96}, {"member": "V", "note": "In r²SCAN+rVV10 the cell's moment is 5 μB at the upper landing and 1 at the top, so the barrier assumes that the spin changes freely on the way.", "r²SCAN+rVV10": 2.24, "HSE06+rVV10": 2.56, "rev-vdW-DF2": 1.67, "RPBE": 1.7}, {"member": "Cr", "note": "In r²SCAN+rVV10 the cell's moment is 6 μB at the upper landing and 2 at the top, so the barrier assumes that the spin changes freely on the way.", "r²SCAN+rVV10": 2.96, "HSE06+rVV10": 3.46, "rev-vdW-DF2": 2.28, "RPBE": 2.46}, {"member": "Mn", "note": "In r²SCAN+rVV10 the cell's moment is 5 μB at the upper landing and 3 at the top, so the barrier assumes that the spin changes freely on the way.", "r²SCAN+rVV10": 2.53, "HSE06+rVV10": 3.1, "rev-vdW-DF2": 1.91, "RPBE": 1.95}, {"member": "Fe", "note": "In r²SCAN+rVV10 the cell's moment is 4 μB at the upper landing and 2 at the top, so the barrier assumes that the spin changes freely on the way.", "r²SCAN+rVV10": 1.83, "HSE06+rVV10": 2.36, "rev-vdW-DF2": 1.41, "RPBE": 1.49}, {"member": "Co", "note": "In r²SCAN+rVV10 the cell's moment is 3 μB at the upper landing and 1 at the top, so the barrier assumes that the spin changes freely on the way.", "r²SCAN+rVV10": 1.68, "HSE06+rVV10": 2.24, "rev-vdW-DF2": 1.07, "RPBE": 1.25}, {"member": "Ni", "r²SCAN+rVV10": 1.44, "HSE06+rVV10": 1.6, "rev-vdW-DF2": 1.63, "RPBE": 1.72}, {"member": "Cu", "r²SCAN+rVV10": 3.19, "HSE06+rVV10": 3.69, "rev-vdW-DF2": 3.36, "RPBE": 3.29}, {"member": "Zn", "r²SCAN+rVV10": 4.84, "HSE06+rVV10": 5.14, "rev-vdW-DF2": 5.1, "RPBE": 5.02}, {"member": "Ga", "r²SCAN+rVV10": 4.57, "HSE06+rVV10": 4.72, "rev-vdW-DF2": 4.77, "RPBE": 4.59}, {"member": "Sr", "note": "In r²SCAN+rVV10 the cell's moment is 2 μB at the upper landing and 0 at the top, so the barrier assumes that the spin changes freely on the way.", "r²SCAN+rVV10": 6.65, "HSE06+rVV10": 6.9, "rev-vdW-DF2": 6.51, "RPBE": 6.37}, {"member": "Y", "r²SCAN+rVV10": 4.45, "HSE06+rVV10": 4.77, "rev-vdW-DF2": 4.47, "RPBE": 3.92}, {"member": "Zr", "note": "In r²SCAN+rVV10 the cell's moment is 4 μB at the upper landing and 2 at the top, so the barrier assumes that the spin changes freely on the way.", "r²SCAN+rVV10": 2.91, "HSE06+rVV10": 2.97, "rev-vdW-DF2": 2.6, "RPBE": 2.6}, {"member": "Nb", "note": "In r²SCAN+rVV10 the cell's moment is 5 μB at the upper landing and 1 at the top, so the barrier assumes that the spin changes freely on the way.", "r²SCAN+rVV10": 2.78, "HSE06+rVV10": 2.77, "rev-vdW-DF2": 2.2, "RPBE": 2.36}, {"member": "Mo", "note": "In r²SCAN+rVV10 the cell's moment is 6 μB at the upper landing and 2 at the top, so the barrier assumes that the spin changes freely on the way.", "r²SCAN+rVV10": 3.15, "HSE06+rVV10": 3.28, "rev-vdW-DF2": 2.36, "RPBE": 2.66}, {"member": "Ru", "note": "In r²SCAN+rVV10 the cell's moment is 2 μB at the upper landing and 0 at the top, so the barrier assumes that the spin changes freely on the way.", "r²SCAN+rVV10": 2.55, "HSE06+rVV10": 2.74, "rev-vdW-DF2": 2.16, "RPBE": 2.44}, {"member": "Rh", "r²SCAN+rVV10": 3.21, "HSE06+rVV10": 3.45, "rev-vdW-DF2": 3.06, "RPBE": 3.15}, {"member": "Pd", "r²SCAN+rVV10": 3.75, "HSE06+rVV10": 4.0, "rev-vdW-DF2": 3.72, "RPBE": 3.78}, {"member": "Ag", "r²SCAN+rVV10": 5.45, "HSE06+rVV10": 5.85, "rev-vdW-DF2": 5.47, "RPBE": 5.54}, {"member": "Cd", "r²SCAN+rVV10": 7.47, "HSE06+rVV10": 7.65, "rev-vdW-DF2": 7.52, "RPBE": 7.56}, {"member": "In", "r²SCAN+rVV10": 6.92, "HSE06+rVV10": 7.02, "rev-vdW-DF2": 6.95, "RPBE": 6.83}, {"member": "Sn", "r²SCAN+rVV10": 5.93, "HSE06+rVV10": 6.16, "rev-vdW-DF2": 5.76, "RPBE": 5.4}, {"member": "Sb", "r²SCAN+rVV10": 6.15, "HSE06+rVV10": 6.28, "rev-vdW-DF2": 5.91, "RPBE": 5.75}, {"member": "Cs", "r²SCAN+rVV10": 9.72, "HSE06+rVV10": 9.96, "rev-vdW-DF2": 9.46, "RPBE": 9.21}, {"member": "Hf", "note": "On the way from below the atom meets a trap, out of which it has to climb about 2.6 eV in r²SCAN+rVV10, more than the barrier from that side. One end of the highest band was in another electronic state than its minimum, and 0.11 eV from it.", "r²SCAN+rVV10": 2.63, "HSE06+rVV10": 2.73, "rev-vdW-DF2": 2.82, "RPBE": 2.91}, {"member": "Ta", "r²SCAN+rVV10": 2.06, "HSE06+rVV10": 1.97, "rev-vdW-DF2": 2.05, "RPBE": 2.17}, {"member": "W", "note": "In r²SCAN+rVV10 the cell's moment is 6 μB at the upper landing and 0 at the top, so the barrier assumes that the spin changes freely on the way.", "r²SCAN+rVV10": 1.65, "HSE06+rVV10": 1.84, "rev-vdW-DF2": 0.99, "RPBE": 1.31}, {"member": "Re", "note": "In r²SCAN+rVV10 the cell's moment is 3 μB at the upper landing and 1 at the top, so the barrier assumes that the spin changes freely on the way.", "r²SCAN+rVV10": 1.95, "HSE06+rVV10": 2.1, "rev-vdW-DF2": 1.68, "RPBE": 1.86}, {"member": "Ir", "r²SCAN+rVV10": 2.8, "HSE06+rVV10": 2.96, "rev-vdW-DF2": 2.65, "RPBE": 2.66}, {"member": "Pt", "r²SCAN+rVV10": 3.26, "HSE06+rVV10": 3.34, "rev-vdW-DF2": 3.3, "RPBE": 3.29}, {"member": "Au", "r²SCAN+rVV10": 4.58, "HSE06+rVV10": 4.78, "rev-vdW-DF2": 4.58, "RPBE": 4.55}, {"member": "Pb", "note": "In r²SCAN+rVV10 the cell's moment is 2 μB at the upper landing and 0 at the top, so the barrier assumes that the spin changes freely on the way.", "r²SCAN+rVV10": 7.37, "HSE06+rVV10": 7.47, "rev-vdW-DF2": 6.93, "RPBE": 6.73}, {"member": "Bi", "note": "In r²SCAN+rVV10 the cell's moment is 3 μB at the upper landing and 1 at the top, so the barrier assumes that the spin changes freely on the way.", "r²SCAN+rVV10": 7.69, "HSE06+rVV10": 7.83, "rev-vdW-DF2": 7.16, "RPBE": 7.13}], "agreement": {"margin": 0.1, "all methods": {"on_each_member's_sign": {"agree": 40, "disagree": 0}, "on_each_pair's_order": {"agree": 697, "disagree": 43, "too_close_to_tell": 40}}, "HSE06+rVV10 against r²SCAN+rVV10": {"on_each_member's_sign": {"agree": 40, "disagree": 0}, "on_each_pair's_order": {"agree": 732, "disagree": 12, "too_close_to_tell": 36}, "mean_difference": 0.218, "mean_absolute_difference_as_percent_of_the_mean_size": 5.4, "mean_absolute_difference_in_changes_between_members_as_percent_of_their_mean_size": 7.2}, "rev-vdW-DF2 against r²SCAN+rVV10": {"on_each_member's_sign": {"agree": 40, "disagree": 0}, "on_each_pair's_order": {"agree": 720, "disagree": 20, "too_close_to_tell": 40}, "mean_difference": -0.175, "mean_absolute_difference_as_percent_of_the_mean_size": 6.3, "mean_absolute_difference_in_changes_between_members_as_percent_of_their_mean_size": 14.5}, "RPBE against r²SCAN+rVV10": {"on_each_member's_sign": {"agree": 40, "disagree": 0}, "on_each_pair's_order": {"agree": 719, "disagree": 18, "too_close_to_tell": 43}, "mean_difference": -0.191, "mean_absolute_difference_as_percent_of_the_mean_size": 6.3, "mean_absolute_difference_in_changes_between_members_as_percent_of_their_mean_size": 13.1}}}, {"quantity": "the atom's binding energy in the deepest minimum that was found at the opening with the sheet's atoms in their places, from the free atom (positive where it binds), in eV", "methods_and_checks": ["Plane-wave PAW DFT in our DFT code, on a neutral, free-standing sheet. r²SCAN+rVV10 (in TaS₂ and NbS₂, rev-vdW-DF2) relaxed the minima and paths, which the learned potential PET-MAD-S 1.6 proposed, and the other functionals are single points at its structures. The barriers are unchecked, as we found no measured one for a metal's passage through a known opening. Against related measurements, mostly on supported sheets or bulk crystals, r²SCAN+rVV10 missed two of our marks. Taking a top under the free atom's energy plus 0.3 eV as passable, it gave 4 of 5 reported outcomes (3 of them inferred with DFT's help), but not the only one that was blocked, Au at bilayer silica. For K on graphene it gave a binding 46% (0.46 eV) stronger, and a height just over 7% lower, than those on graphite, against marks of 25% and 7%. It met our marks on 6 bond lengths in graphene's holes (1.2% off on average; 4 are EXAFS fits of N-doped carbon powders) and on adatoms' sites and magnetism (5 of 6 right, but not Co's site). The search can miss a lower path or minimum. A second one, with other random starts and twice the effort, moved 5 of 58 random cases' barriers by over 0.1 eV: one down by 0.4 eV (53%), and four up by 8 to 14%. Another learned potential led DFT to a barrier over 0.1 eV lower in 2 of 27 (by 4 to 5%), and to such a deeper minimum in 1 of 28 (by 7% of its binding). Cells about twice as large moved 10 barriers by 0.05 eV on average (1.5% of their mean, but 45% of the smallest), and their binding energies by up to 7%, though the cases that depend most on the k-mesh weren't among them. In 4 cases VASP, on the same structures, differed by up to 0.02 eV in the barrier (at most 8%) and up to 0.13 eV in the binding energy (29% of that one)."], "members": [{"member": "Li", "r²SCAN+rVV10": 0.87, "HSE06+rVV10": 0.8, "rev-vdW-DF2": 0.83, "RPBE": 0.62}, {"member": "Na", "r²SCAN+rVV10": 0.37, "HSE06+rVV10": 0.28, "rev-vdW-DF2": 0.36, "RPBE": 0.15}, {"member": "Mg", "r²SCAN+rVV10": 0.24, "HSE06+rVV10": 0.23, "rev-vdW-DF2": 0.24, "RPBE": 0.01}, {"member": "Al", "r²SCAN+rVV10": 1.21, "HSE06+rVV10": 1.21, "rev-vdW-DF2": 1.17, "RPBE": 0.81}, {"member": "K", "r²SCAN+rVV10": 0.49, "HSE06+rVV10": 0.39, "rev-vdW-DF2": 0.49, "RPBE": 0.2}, {"member": "Ca", "r²SCAN+rVV10": 0.75, "HSE06+rVV10": 0.46, "rev-vdW-DF2": 0.5, "RPBE": 0.11}, {"member": "Sc", "r²SCAN+rVV10": 1.6, "HSE06+rVV10": 1.34, "rev-vdW-DF2": 1.67, "RPBE": 0.96}, {"member": "Ti", "r²SCAN+rVV10": 1.41, "HSE06+rVV10": 1.25, "rev-vdW-DF2": 1.51, "RPBE": 0.94}, {"member": "V", "r²SCAN+rVV10": 1.27, "HSE06+rVV10": 1.05, "rev-vdW-DF2": 1.33, "RPBE": 0.87}, {"member": "Cr", "r²SCAN+rVV10": 0.66, "HSE06+rVV10": 0.54, "rev-vdW-DF2": 0.68, "RPBE": 0.34}, {"member": "Mn", "r²SCAN+rVV10": 0.52, "HSE06+rVV10": 0.14, "rev-vdW-DF2": 0.34, "RPBE": 0.02}, {"member": "Fe", "r²SCAN+rVV10": 1.2, "HSE06+rVV10": 0.61, "rev-vdW-DF2": 1.11, "RPBE": 0.68}, {"member": "Co", "r²SCAN+rVV10": 1.37, "HSE06+rVV10": 0.81, "rev-vdW-DF2": 1.24, "RPBE": 0.78}, {"member": "Ni", "r²SCAN+rVV10": 1.49, "HSE06+rVV10": 0.75, "rev-vdW-DF2": 1.96, "RPBE": 1.43}, {"member": "Cu", "r²SCAN+rVV10": 1.2, "HSE06+rVV10": 0.8, "rev-vdW-DF2": 1.04, "RPBE": 0.66}, {"member": "Zn", "r²SCAN+rVV10": 0.22, "HSE06+rVV10": 0.18, "rev-vdW-DF2": 0.15, "RPBE": -0.1}, {"member": "Ga", "r²SCAN+rVV10": 1.07, "HSE06+rVV10": 1.02, "rev-vdW-DF2": 1.02, "RPBE": 0.61}, {"member": "Sr", "r²SCAN+rVV10": 0.69, "HSE06+rVV10": 0.44, "rev-vdW-DF2": 0.45, "RPBE": -0.21}, {"member": "Y", "r²SCAN+rVV10": 1.92, "HSE06+rVV10": 1.95, "rev-vdW-DF2": 1.97, "RPBE": 1.16}, {"member": "Zr", "r²SCAN+rVV10": 1.92, "HSE06+rVV10": 2.15, "rev-vdW-DF2": 2.27, "RPBE": 1.42}, {"member": "Nb", "r²SCAN+rVV10": 1.46, "HSE06+rVV10": 1.41, "rev-vdW-DF2": 1.58, "RPBE": 1.02}, {"member": "Mo", "r²SCAN+rVV10": 0.66, "HSE06+rVV10": 0.61, "rev-vdW-DF2": 0.73, "RPBE": 0.31}, {"member": "Ru", "r²SCAN+rVV10": 1.9, "HSE06+rVV10": 1.58, "rev-vdW-DF2": 2.23, "RPBE": 1.69}, {"member": "Rh", "r²SCAN+rVV10": 2.35, "HSE06+rVV10": 2.0, "rev-vdW-DF2": 2.72, "RPBE": 2.13}, {"member": "Pd", "r²SCAN+rVV10": 1.98, "HSE06+rVV10": 1.45, "rev-vdW-DF2": 1.84, "RPBE": 1.33}, {"member": "Ag", "r²SCAN+rVV10": 0.71, "HSE06+rVV10": 0.52, "rev-vdW-DF2": 0.63, "RPBE": 0.22}, {"member": "Cd", "r²SCAN+rVV10": 0.24, "HSE06+rVV10": 0.2, "rev-vdW-DF2": 0.16, "RPBE": -0.11}, {"member": "In", "r²SCAN+rVV10": 0.78, "HSE06+rVV10": 0.73, "rev-vdW-DF2": 0.75, "RPBE": 0.3}, {"member": "Sn", "r²SCAN+rVV10": 0.85, "HSE06+rVV10": 0.89, "rev-vdW-DF2": 0.99, "RPBE": 0.38}, {"member": "Sb", "r²SCAN+rVV10": 0.38, "HSE06+rVV10": 0.32, "rev-vdW-DF2": 0.53, "RPBE": 0.08}, {"member": "Cs", "r²SCAN+rVV10": 0.81, "HSE06+rVV10": 0.69, "rev-vdW-DF2": 0.69, "RPBE": 0.19}, {"member": "Hf", "note": "One end of the highest band was in another electronic state than its minimum, and 0.11 eV from it.", "r²SCAN+rVV10": 1.85, "HSE06+rVV10": 1.77, "rev-vdW-DF2": 1.76, "RPBE": 0.97}, {"member": "Ta", "r²SCAN+rVV10": 1.88, "HSE06+rVV10": 1.6, "rev-vdW-DF2": 1.99, "RPBE": 1.51}, {"member": "W", "r²SCAN+rVV10": 0.96, "HSE06+rVV10": 0.9, "rev-vdW-DF2": 1.03, "RPBE": 0.57}, {"member": "Re", "r²SCAN+rVV10": 1.33, "HSE06+rVV10": 0.95, "rev-vdW-DF2": 1.4, "RPBE": 0.94}, {"member": "Ir", "r²SCAN+rVV10": 3.32, "HSE06+rVV10": 3.03, "rev-vdW-DF2": 3.54, "RPBE": 2.92}, {"member": "Pt", "r²SCAN+rVV10": 3.73, "HSE06+rVV10": 3.26, "rev-vdW-DF2": 3.77, "RPBE": 3.15}, {"member": "Au", "r²SCAN+rVV10": 1.47, "HSE06+rVV10": 1.09, "rev-vdW-DF2": 1.3, "RPBE": 0.8}, {"member": "Pb", "r²SCAN+rVV10": 0.67, "HSE06+rVV10": 0.63, "rev-vdW-DF2": 0.67, "RPBE": 0.19}, {"member": "Bi", "r²SCAN+rVV10": 0.28, "HSE06+rVV10": 0.28, "rev-vdW-DF2": 0.32, "RPBE": -0.04}], "agreement": {"margin": 0.1, "all methods": {"on_each_member's_sign": {"agree": 33, "disagree": 2, "too_close_to_tell": 5}, "on_each_pair's_order": {"agree": 598, "disagree": 46, "too_close_to_tell": 136}}, "HSE06+rVV10 against r²SCAN+rVV10": {"on_each_member's_sign": {"agree": 40, "disagree": 0}, "on_each_pair's_order": {"agree": 644, "disagree": 21, "too_close_to_tell": 115}, "mean_difference": -0.194, "mean_absolute_difference_as_percent_of_the_mean_size": 17.4, "mean_absolute_difference_in_changes_between_members_as_percent_of_their_mean_size": 27.1}, "rev-vdW-DF2 against r²SCAN+rVV10": {"on_each_member's_sign": {"agree": 40, "disagree": 0}, "on_each_pair's_order": {"agree": 672, "disagree": 4, "too_close_to_tell": 104}, "mean_difference": 0.022, "mean_absolute_difference_as_percent_of_the_mean_size": 10.0, "mean_absolute_difference_in_changes_between_members_as_percent_of_their_mean_size": 21.2}, "RPBE against r²SCAN+rVV10": {"on_each_member's_sign": {"agree": 33, "disagree": 2, "too_close_to_tell": 5}, "on_each_pair's_order": {"agree": 647, "disagree": 14, "too_close_to_tell": 119}, "mean_difference": -0.452, "mean_absolute_difference_as_percent_of_the_mean_size": 37.6, "mean_absolute_difference_in_changes_between_members_as_percent_of_their_mean_size": 24.1}}}]}